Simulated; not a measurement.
{"title": "Self-diffusion of Al in NbAl₃, by Al vacancies", "series": ["Guests in NbAl₃, on the Al site"], "method": "Plane-wave PAW DFT in our DFT code, in a neutral periodic cell of the ideal crystal, of fixed size, at 0 K, with no zero-point energy or spin–orbit coupling. The learned potential PET-OMat-S 1.0 proposed starting structures, and gives none of the values. r²SCAN relaxed them with quicker settings: a 2×2×2 k-mesh, a smearing of 0.2 eV, coarser grids, larger cores for a host's late metals, and plane waves that fade out around 390 eV. r²SCAN's energies are single points at those structures, on a 6×6×5 mesh (interpolated from a coarser one) with that cutoff at 390 eV and a search for lower electronic and magnetic states, and are extrapolated from a smearing of 0.1 eV to none. PBEsol, RPBE and optB86b-vdW gave single points on the coarse mesh, with spin only where r²SCAN has moments and with those structures stretched to each one's own lattice, and take r²SCAN's correction for the mesh.", "search": "The potential found 23 forms and tried 56 paths between them. r²SCAN then made 17 relaxations, screened the saddles that could matter by single points, and made 6 climbing-image elastic bands, from bent starts. No saddle's vibrations were calculated. The search allows one vacancy, within 5.2 Å of the guest, and at most one host atom on a wrong site, so it leaves out clusters of vacancies. This is diffusion through the perfect lattice, while in a real film grain boundaries are often much faster.", "definitions": "The guest is one marked atom of the host's. The migration barrier is the highest saddle of the lowest path found on which the guest can travel without end, over the defect's lowest form. The activation energy also has the cost of making the vacancy. A removed host atom goes to a reservoir at either of two limits. Each is where the host meets that pure element (body-centred cubic Nb; face-centred cubic Al) or, if that comes first, where the other element's vacancies cost nothing. Each method has its own limits, which are named as in r²SCAN. These are outer bounds, which ignore antisites, the host's other compounds and any that the guest would form. A relaxation volume is by how much the defect would swell the crystal at a fixed shape (which the bulk modulus also assumes), and directions are on the conventional cell's three axes.", "known_errors": "Against measurements, the main method's activation energies with equilibrium vacancies, taken at a pure element's chemical potential or midway between the two and not at these records' narrower limits, were 51% off on average (2.25 eV, and at worst 101% too high, for Mo in MoSi₂) for 10 cases in TiC, ZrC, NbC, NiAl, MoSi₂, TiSi₂, CoSi₂ and TiN, and 9 were too high. That misses our mark for the values. The other functionals erred alike. The cell's size and the search's limits explain a part. The rest, which wasn't tested, is probably that real samples are off stoichiometry, and diffuse by clusters of defects or along boundaries. So diffusion in a real film may be many decades faster. The barrier wasn't checked apart from the other terms. In tests, a final mesh 1.6 times as dense moved 9 barriers by 0.01 eV on average (0.4% of their size, and 0.03 eV at most), and 21 vacancies' formation energies by 0.03 eV on average (1.4% of their size, and 0.13 eV at most). Cells of twice the size moved 14 barriers by 0.09 eV on average (3.0% of their size, and 0.39 eV at most), and 12 vacancies' formation energies by 0.07 eV on average (2.3% of their size, and 0.29 eV at most). VASP in our DFT code's place moved 7 barriers by 0.01 eV on average (0.3% of their size, and 0.02 eV at most), and 4 vacancies' formation energies by 0.01 eV on average (0.3% of their size, and 0.02 eV at most). The search can miss a lower path or form. Of 53 routes that a test searched again, twice as hard and with other potentials, 4 ended with a saddle or a resting form over 0.1 eV lower, and 2 with one that much higher, by up to 23% of the barrier. ", "host": {"name": "NbAl₃", "structure": "TiAl₃ type", "space_group": "I4/mmm (139)", "r²SCAN lattice constants, Å": [3.835, 3.835, 8.579], "r²SCAN bulk modulus, GPa": 136, "supercell": "108 sites, at least 11.5 Å from their images", "formation energy, eV per atom": {"r²SCAN": -0.48, "PBEsol": -0.42, "RPBE": -0.42, "optB86b-vdW": -0.42}, "r²SCAN mean Bader charges, e": {"Nb": -0.58, "Al": 0.19}, "r²SCAN chemical potentials, in eV from the pure elements'": {"Nb-rich": {"Nb": 0.0, "Al": -0.64}, "Al-rich": {"Nb": -1.93, "Al": 0.0}}}, "values": {"migration barrier, eV": {"r²SCAN": 1.04, "PBEsol": 0.87, "RPBE": 0.88, "optB86b-vdW": 0.84}, "vacancy's formation energy, eV": {"against pure Al": {"r²SCAN": 2.42, "PBEsol": 2.29, "RPBE": 2.06, "optB86b-vdW": 2.18}, "Nb-rich": {"r²SCAN": 1.78, "PBEsol": 1.73, "RPBE": 1.5, "optB86b-vdW": 1.62}, "Al-rich": {"r²SCAN": 2.42, "PBEsol": 2.29, "RPBE": 2.06, "optB86b-vdW": 2.18}}, "activation energy with equilibrium vacancies, eV": {"Nb-rich": {"r²SCAN": 2.82, "PBEsol": 2.6, "RPBE": 2.38, "optB86b-vdW": 2.46}, "Al-rich": {"r²SCAN": 3.47, "PBEsol": 3.16, "RPBE": 2.94, "optB86b-vdW": 3.02}}, "directions": "That barrier is for travel within the (0 0 1) plane or any equivalent. A vacancy that goes further than 5.2 Å from the guest wasn't tried, and might open more directions at that barrier.", "migration barrier in all three dimensions (an upper bound), eV": {"r²SCAN": 1.32, "PBEsol": 1.2, "RPBE": 1.16, "optB86b-vdW": 1.13}, "agreement": "r²SCAN, PBEsol, RPBE and optB86b-vdW put the migration barrier from 0.84 to 1.04 eV, a spread of 19% of r²SCAN's value."}, "rates": {"about": "Each is log₁₀ of a rate in s⁻¹, as ν exp(−E/kT) with that functional's energy. ν is 4.3 THz, the frequency in a sine-shaped well of the limiting hop's r²SCAN height, length and mass. That leaves out the entropy and the number of equivalent hops, which can add two or more decades, and an error of 0.1 eV is 0.75 decades at 400 °C.", "one vacancy's passages over the highest saddle": {"100 °C": {"r²SCAN": -1.4, "PBEsol": 0.9, "RPBE": 0.7, "optB86b-vdW": 1.3}, "400 °C": {"r²SCAN": 4.8, "PBEsol": 6.1, "RPBE": 6.0, "optB86b-vdW": 6.4}, "800 °C": {"r²SCAN": 7.7, "PBEsol": 8.5, "RPBE": 8.5, "optB86b-vdW": 8.7}}}, "the lowest form, in r²SCAN": {"form": "The guest is on a site of Al, 0.03 Å from its centre. Empty site: Al (3.8 Å from the guest).", "guest's nearest atoms' distances, Å": {"Nb": [2.69, 2.69, 2.73, 2.73], "Al": [2.83, 2.83, 2.87, 2.87, 2.87, 2.87, 2.9, 2.9]}, "guest's Bader charge, e": 0.29, "guest's Bader volume, Å³": 13.5, "guest's moment, μB": 0.0, "relaxation volume, Å³": -2.3, "atoms around the guest (x y z from it, Å)": "Nb 1.95 -1.85 0.00; Nb -1.95 -1.85 0.00; Nb 1.91 1.95 0.00; Nb -1.91 1.95 0.00; Al 0.00 -1.91 2.08; Al 0.00 -1.91 -2.08; Al 1.91 0.03 2.14; Al 1.91 0.03 -2.14; Al -1.91 0.03 2.14; Al -1.91 0.03 -2.14; Al 0.00 1.95 2.14; Al 0.00 1.95 -2.14"}, "the highest saddle, in r²SCAN": {"on a hop in which": "the guest moves 2.42 Å", "guest's nearest atoms' distances, Å": {"Nb": [2.63, 2.63], "Al": [2.64, 2.64, 2.91, 2.91, 2.92, 2.92]}, "guest's Bader charge, e": 0.4, "guest's Bader volume, Å³": 15.6, "guest's moment, μB": 0.0, "relaxation volume, Å³": -0.8, "atoms around the guest (x y z from it, Å)": "Nb -0.98 0.98 -2.23; Nb 0.99 -0.98 2.23; Al -0.95 0.95 2.27; Al 0.95 -0.95 -2.27; Al -2.78 0.88 0.01; Al -0.88 2.78 0.01; Al 0.88 -2.79 -0.02; Al 2.79 -0.88 -0.02"}, "path": {"about": "Energies here are r²SCAN's with the quicker settings, over form A, which is the lowest with the final ones. These hops can be repeated without end, and each round advances the guest by 1.92 Å along [0 1 0] on average.", "forms": {"A": {"energy, eV": 0.0, "form": "The guest is on a site of Al, 0.03 Å from its centre. Empty site: Al (3.8 Å from the guest)."}, "B": {"energy, eV": 0.45, "form": "The guest is on a site of Al, 0.15 Å from its centre. Empty site: Al (2.6 Å from the guest)."}, "C": {"energy, eV": 0.45, "form": "The guest is on a site of Al, 0.02 Å from its centre. Empty site: Al (3.8 Å from the guest)."}}, "hops": [{"from": "B", "to": "C", "in which": "an atom of Al moves 2.41 Å", "top, eV": 1.04}, {"from": "C", "to": "B", "in which": "an atom of Al moves 2.41 Å", "top, eV": 1.04}, {"from": "B", "to": "B", "in which": "the guest moves 2.42 Å", "top, eV": 1.04}]}, "run_times": ["r²SCAN relaxation of the perfect supercell, in our DFT code (108 atoms): 38 s on 16 vCPUs (AMD EPYC).", "r²SCAN single points at the full cutoff, on the fine mesh with a search for lower electronic states, and on the coarse mesh, in our DFT code, 8 runs (107 to 108 atoms): 23 to 30 s each on one H100.", "single points in PBEsol, RPBE, optB86b-vdW, in our DFT code, 3 runs (107 to 108 atoms): 9 to 36 s each on one H100.", "relaxations of a reference crystal or molecule in each functional, in our DFT code, 6 runs (1 to 4 atoms): 5 to 50 s each on 8 vCPUs (AMD EPYC, Intel Xeon).", "a search for forms and paths with the learned potential PET-OMat-S 1.0, which only proposes structures (107 atoms): 337 s on 8 vCPUs (AMD EPYC).", "a stretch of the search for the lowest path, which is many r²SCAN relaxations and elastic bands, in our DFT code (107 atoms): 121 s on one H100.", "a search for single sites' forms with the learned potential PET-OMat-S 1.0, which only proposes structures (107 atoms): 276 s on 4 vCPUs (AMD EPYC).", "r²SCAN relaxations of one site, in our DFT code (107 atoms): 128 s on 8 vCPUs (AMD EPYC)."]}